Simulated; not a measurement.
{"formula": "InAsS4", "space_group": "I-4", "property": "point defect", "of": {"defect": "Mg on In's site"}, "method": {"name": "r²SCAN+rVV10 supercell at one k-point, searched from several starting structures in PBEsol, corrected for its size, and set against HSE06's band edges", "program": "VASP 6.6.1, with our DFT code for the band edges and the permittivity, and pydefect 0.10.1 for the correction", "known_error": "Twenty-four acceptors' levels were 0.26 eV from measured ones on average, and mostly too deep; formation energies were 0.5 eV off for Schottky and Frenkel pairs, nearly all in halides, and a like calculation of neutral oxygen vacancies was 0.8 eV off."}, "notes": ["Charges from +3 to −1 were calculated, in a supercell of 48 atoms whose images lie 11.4 Å apart. There, at one mean-value k-point, away from Γ, VASP relaxed 15 defect structures with PBEsol, and then, with r²SCAN+rVV10, the best at each charge that the defect held. A relaxation stops, often at its first step in the second functional, once it is predicted to gain under 4 meV more in the first or 8 meV in the second, and that gain is counted. One that runs out of steps may have up to 50 meV left. The size correction (after Kumagai and Oba) uses a static permittivity of 8.3 to 10.5 by axis.", "This Mg has no valence electron left to give once the defect's charge is −1, so at +1 the further holes are on the host's atoms. Only the nearest neighbours are listed, so longer bonds may be left out.", "The remaining notes are on the crystal's structure and ground state.", "The gap in r²SCAN+rVV10 is typically 20 to 30% too narrow, by our tests."], "caution": "Some of these results are doubtful; see the notes after them.", "structure": {"cell": {"a": 5.703, "c": 9.33}, "sites": [["In", "2a", 0, 0, 0], ["As", "2c", 0, 0.5, 0.25], ["S", "8g", 0.2063, 0.2518, 0.3744]], "relaxed_in": "r²SCAN+rVV10", "starting_structure": "a calculated one from the Alexandria database"}, "values": {"stable_charges": null, "transition_levels": null, "formation_energy_with_fermi_level_at_valence_band_top_eV": null, "formation_energy_with_fermi_level_in_mid_gap_eV": null}, "ground_state": {"method": "r²SCAN+rVV10", "program": "our DFT code", "energy_above_hull_meV_per_atom": 84, "magnetic_order": "none"}, "notes_on_the_results": {"notes": ["The band edges are HSE06's, by our DFT code, 2.9 eV apart. Aligned by the mean electrostatic potential, HSE06's valence-band top lies 0.43 eV below r²SCAN+rVV10's, and its conduction-band bottom 0.36 eV above r²SCAN+rVV10's, whose gap is 2.15 eV with the supercell's settings. Unless it is said below, a deep level stays put while those edges move, so its depth changes by that edge's shift.", "The defect's levels aren't settled, since at a charge of +3 the whole cell rearranged. Started from the same rearrangement, the perfect supercell gains nothing that matters in PBEsol, so the rearrangement is the defect's own, and reaches too far for this cell.", "The study goes on without counting those runs of the defect, so none of the numbers below is settled. That leaves no calculated state at a charge of +3, though one there may be stable. It may lie far lower, so any formation energy below may be far too high, and any charge beyond those that were calculated is a guess. As the Fermi level rises through the gap, the defect's charge goes from +1 to 0, then −1. (+1/0) isn't settled: it comes out 0.39 eV above the valence-band top and 2.55 eV below the conduction-band bottom, but would move towards the trapped hole's level by as much as that one is too deep. The crossing (+1/−1) doesn't depend on that, and lies 0.52 eV above the valence-band top. (0/−1) lies 0.66 eV above the valence-band top and 2.28 eV below the conduction-band bottom: its hole traps itself on a single S (one with 1 As and 1 Mg neighbours). That comes from the closed shell's own orbital, counted from the band edge, which avoids the self-interaction that spreads such a carrier. This level moves with that edge, so HSE06's shift is no part of its depth. A missing state could only deepen the acceptor level.", "At a charge of −1, it has 4 S at 2.44 Å, where In had 4 S at 2.49 Å. At a charge of +1, it has 4 S at 2.42 to 2.62 Å, where In had 4 S at 2.49 Å, and lies 0.3 Å off the site, and one In atom has moved 1.4 Å towards the defect's site, and two S have formed a bond of 2.14 Å. At a charge of 0 the defect has the trapped hole. 60% of its orbital is on one S, with 11% on another S nearby. The first S's bond to As, of 2.13 Å, lengthens by 0.10 Å, and its bond to Mg, of 2.44 Å, lengthens by 0.13 Å. The S moves 0.36 Å relative to those neighbours.", "Formation energy, not settled: 0.74 eV with the Fermi level in mid-gap (1.17 eV at the valence-band top and −0.73 eV at the conduction-band bottom), under the conditions of growth that favour the defect most, with chemical potentials, counted from the elements at 0 K, of −3.53 eV for Mg and −1.93 eV for In, in equilibrium with elemental S, solid In₂S₃ from the Materials Project and solid MgIn₂S₄ from the Materials Project. Where the energy is below zero, the defect would form until it had moved the Fermi level. These energies put the crystal 84 meV per atom above its competing phases of other formulas, so it is taken as level with them, which narrows the chemical potentials' range or fixes them.", "At a charge of 0 the defect can capture an electron from the conduction-band bottom, which frees 2.28 eV. Its luminescence isn't settled, since its levels aren't, so these numbers are only for information. The atoms then move, by 4.1 amu^½ Å in mass-weighted distance, and give 0.46 eV to phonons, so the emission peaks at 1.82 eV. Of that relaxation, 0.11 eV is the correction for the cell's size, mostly for the ions' polarisation beyond it. The motion and its forces are only those within the cell. By the forces that set off that motion, the phonons' mean energy is 33 meV, and so the Huang–Rhys factor is 14. That makes the band 0.29 eV wide at half its height in the cold, and 0.39 eV at 300 K. The two states' parabolas cross 1.8 eV up, which is the classical barrier to capture without light. Any error in HSE06's gap passes into these energies.", "At a charge of +3 at least one starting structure didn't settle, or rearranged the whole cell, and is left out.", "These further numbers aren't settled. A state at a charge of +3 isn't counted, since the whole cell rearranged. If it is counted, then by r²SCAN+rVV10's own states, at +3, +2, +1, 0 and −1, without the trapped one, (+3/+1) lies 0.16 eV above the valence-band top."]}, "run_times": {"this_property": ["Our DFT code, r²SCAN single point, 2 runs (6 atoms): 6 s (4×4×4 k-mesh) and 8 s (245 k-points) on 4 vCPUs.", "Our DFT code, r²SCAN single point with band energies, 2 runs (6 atoms, 4×4×4 k-mesh): 6 s (bands at 18 k-points) and 12 s (bands at 81 k-points) on 4 vCPUs (Intel Xeon 6975P-C).", "Our DFT code, HSE06 single point with band energies (6 atoms, 4×4×4 k-mesh, bands at 2 k-points): 19 s on 16 vCPUs (AMD EPYC).", "Our DFT code, r²SCAN single point with band energies (6 atoms, 5×5×5 k-mesh, bands at 4 k-points): 7 s on 4 vCPUs (AMD EPYC).", "Our DFT code, r²SCAN DFPT Γ-point phonons, permittivity and Born charges with their ground state (6 atoms, 5×5×5 k-mesh, further k-points of its own for the field's response): 26 s on 4 vCPUs (Intel Xeon 6975P-C).", "pydefect, finite-size charge corrections, 24 runs: 2 to 3 s each on 4 vCPUs (AMD EPYC), summing to 57 s.", "Its runs, timed or not, include those on the perfect crystal, and any on an element, but not those behind its hull of competing phases."]}}